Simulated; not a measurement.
{"formula": "MgO", "space_group": "Fm-3m", "property": "the elastic constants, and the bulk, shear and Young's moduli", "method": {"name": "small strains, starting from the crystal as relaxed in vdW-DF2", "program": "VASP 6.6.1", "run_in": "vdW-DF2", "as_run": ["VASP strained the relaxed crystal, in vdW-DF2."], "in_general": "The cell is strained slightly along each independent direction, its atoms are relaxed, and the elastic constants are read from the stresses, in the ground state's own method and magnetic order. The moduli are Hill's means for a dense polycrystal at 0 K. They say how a perfect crystal gives at first, and nothing of when it yields or breaks. Our DFT code, VASP or ABINIT gives the forces and stresses, and our own scripts fit the constants to them. Outside our DFT code they also relax the atoms, and they correct VASP's stress for its cutoff."}, "notes": ["VASP strained the relaxed crystal, in vdW-DF2."], "values": {"bulk_modulus_in_GPa": 147, "shear_modulus_in_GPa": 115, "Young's_modulus_in_GPa": 274}, "structure": {"cell": {"a": 4.285}, "sites": [["Mg", "4a", 0, 0, 0], ["O", "4b", 0.5, 0.5, 0.5]], "relaxed_in": "vdW-DF2", "starting_structure": "a measured one from the Crystallography Open Database"}, "notes_on_the_results": {"notes": ["Elastic constants in GPa (atoms relaxed under strains of about 1%): C₁₁ = 255, C₁₂ = 92.5, C₄₄ = 146.", "A polycrystal, by Hill's mean: bulk modulus 147 GPa, shear modulus 115 GPa, Young's modulus 274 GPa, Poisson's ratio 0.19."]}, "run_times": {"this_calculation": ["The learned potential PET-OMat, finite-difference Hessian to precondition DFT's relaxation, 2 runs (2 atoms): 1 s each on 4 vCPUs (AMD EPYC).", "VASP, vdW-DF2 relaxation in a fixed cell for the elastic constants, 2 runs (2 atoms, 10×10×10 k-mesh, 1 step): 17 to 21 s each on 16 vCPUs.", "Together these used 10 vCPU-minutes."]}}